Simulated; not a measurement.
{"material": "amorphous SiO₂/largely crystalline HfO₂ with an oxide layer of 75% Mo and 25% La", "family": "dipole layers between amorphous silica and largely crystalline hafnia", "design": {"dopant": "Mo", "codopant": "La", "share": 25}, "added_cations_1e14_per_cm2": {"La": 1.81, "Mo": 5.44}, "method": "Learned potentials made this structure. NEP89 quenched the two films, and PET-MAD relaxed them, and then, with every mass set to 25 u, melted the middle of the stack at 5000 K, held it at 3200 K for 4.5 ps, cooled it to 1400 K in 9 ps and then to 100 K, and relaxed it. r²SCAN at 500 eV (PAW, Γ point, dipole correction) then relaxed it for up to 12 steps, towards 0.12 eV/Å. Atoms tagged 0 stayed where the potentials put them, and those tagged 2 moved as one body. The undoped stacks' and crystalline oxides' values were calculated beforehand in the DFT code, with the same PAW files. A threshold shift is the vacuum step of a blank, which is the same stack with a layer of HfO₂, less this stack's.", "check_against_measurements": "This method missed its check: for six elements, differences between mean shifts were 0.32 V off, where 0.25 was allowed and predicting no change gives 0.44. That supports a large change's direction, and not its size. The other quantities are unchecked. No measured shift was compared for Mo.", "limits": "There is no silicon channel, gate metal or fixed charge, and the layer was put at the interface by hand. The potentials have no explicit long-range electrostatics. PET-MAD's energies favour large dipoles more than r²SCAN's do, so it probably exaggerates differences between layers. The slab's free faces can set its gap. The melt's height is fixed by an assumed volume for each oxide, which the added thickness mostly repeats.", "note": "This is one small glass. Its step scatters from glass to glass by 0.6 to 1.2 V, depending on the layer, so only the mean of many is a prediction. A state's shares are as the DFT code divides it among the atoms, and another division would give other shares.", "zero_of_the_shifts": "The blank only adds HfO₂ to HfO₂, which should shift nothing, yet its vacuum step lies 0.26 ± 0.05 V from that of the stack with no layer, for an unknown cause. So the zero of these shifts is unsure by about that much, and those from the blank were mostly more negative than the measured ones.", "threshold_shift_of_all_cells_V": {"mean": -0.326, "standard_error": 0.084, "cells": 125, "mean_from_the_stack_with_no_layer": -0.053}, "r2SCAN": {"vacuum_step_hafnia_less_silica_eV": -2.624, "slab_gap_eV": 1.298, "highest_filled_state_shares": {"O": 0.95, "Si": 0.03, "Hf": 0.0, "Mo": 0.0, "La": 0.02}, "lowest_empty_state_shares": {"O": 0.35, "Si": 0.0, "Hf": 0.05, "Mo": 0.6, "La": 0.0}, "threshold_shift_V": 1.74, "largest_force_left_eV_per_angstrom": 0.581, "dopants": {"La": {"effective_coordination_number": 5.5, "oxygen_bond_angstrom": 2.412, "share_of_its_oxygens_on_Si": 0.08, "share_of_its_oxygens_on_Hf": 0.17}, "Mo": {"effective_coordination_number": 4.09, "oxygen_bond_angstrom": 1.786, "share_of_its_oxygens_on_Si": 0.04, "share_of_its_oxygens_on_Hf": 0.5}}, "Si_O_Si_bridges": 47, "oxygens_on_one_Si": 2, "O_O_bonds": 0}, "structure_from_the_learned_potentials": {"cell_angstrom": [10.5, 10.5, 30.0], "elements": "O Si O O O O Si O O O Si O O Si O O Si Si Si O O Si O O O Si Si O Si O O O Si O O Si Si O O Si O Si O Si O O O O Si Si O O Si O O Si O O Si O O O O O O O Si O O O Si O O O Hf O O O O O Hf O O Hf O O Hf O O O Hf O O O Hf O O O Hf O Hf O O O O O O O O O O O Hf O O Hf Hf Hf O O Hf O O Hf Hf Hf Hf Hf Hf Hf O O O Hf Hf Hf O O O O O O Hf O O O Mo Mo O O O La Mo O O O La O Mo O O O O O O O O Mo O O O O Mo", "tags": "01001000101100110111010010110011010010011000100000010010000101110110111111221222111211221221211221211122211212222211212222212122211111112111121211111111111111111111111111111", "positions_angstrom": [[7.891, 5.193, 6.139], [9.321, 1.744, 10.186], [6.822, 0.282, 7.869], [1.609, 0.13, 7.819], [1.863, 1.612, 10.1], [0.536, 1.276, 5.698], [8.693, 3.921, 6.803], [8.406, 7.182, 7.84], [3.474, 9.073, 11.748], [0.491, 7.145, 7.733], [8.877, 4.676, 9.91], [7.794, 1.672, 9.685], [2.058, 3.404, 5.189], [9.74, 7.282, 8.779], [9.723, 6.088, 9.902], [7.031, 8.86, 9.72], [4.563, 2.6, 8.078], [2.367, 8.028, 11.198], [2.047, 5.07, 11.32], [7.363, 5.037, 10.322], [5.439, 8.671, 7.572], [9.927, 9.318, 11.017], [3.94, 5.146, 5.05], [1.858, 6.798, 5.46], [2.376, 5.234, 9.683], [4.308, 0.776, 5.749], [5.994, 5.732, 10.851], [0.887, 8.736, 11.484], [6.03, 9.64, 8.723], [7.02, 7.79, 5.666], [6.022, 9.726, 12.027], [3.946, 1.146, 11.671], [7.302, 1.797, 8.135], [9.805, 8.734, 9.499], [4.41, 7.724, 5.305], [0.564, 7.515, 6.136], [7.043, 8.596, 11.315], [9.622, 7.086, 5.508], [4.414, 2.258, 5.0], [3.168, 2.301, 10.822], [9.762, 0.474, 11.134], [1.221, 1.483, 8.622], [6.127, 2.892, 8.175], [3.434, 6.524, 5.786], [5.428, 4.681, 11.954], [3.928, 3.719, 7.123], [5.436, 10.142, 5.392], [4.317, 1.161, 7.341], [8.194, 6.815, 6.26], [3.628, 3.622, 5.534], [8.135, 2.38, 6.851], [0.625, 4.86, 11.979], [0.884, 2.815, 6.118], [3.536, 6.479, 7.396], [10.13, 1.49, 8.818], [1.424, 10.497, 6.198], [8.848, 4.271, 8.364], [2.868, 0.084, 5.461], [5.616, 8.594, 5.956], [9.462, 3.314, 10.681], [0.703, 9.109, 5.879], [6.44, 7.127, 11.595], [2.826, 3.621, 11.685], [4.871, 10.204, 9.716], [10.112, 3.799, 6.03], [4.071, 2.732, 9.574], [3.391, 6.364, 9.035], [1.507, 2.741, 7.635], [4.891, 6.066, 9.691], [8.583, 8.776, 11.825], [4.555, 10.183, 11.319], [2.766, 7.776, 9.617], [6.708, 8.768, 21.087], [8.366, 8.929, 19.189], [10.15, 0.74, 23.47], [8.403, 10.124, 23.183], [2.274, 7.74, 16.253], [6.651, 9.802, 24.995], [8.402, 7.4, 22.991], [8.398, 2.151, 22.984], [10.108, 10.2, 19.376], [10.142, 10.496, 17.356], [3.217, 10.263, 17.499], [4.9, 8.655, 24.572], [10.266, 6.32, 21.378], [6.844, 3.532, 20.765], [1.399, 8.656, 24.576], [1.399, 4.878, 23.186], [8.466, 5.876, 19.633], [4.9, 10.125, 23.181], [8.399, 3.402, 24.57], [9.962, 3.406, 20.617], [8.4, 4.876, 23.184], [2.881, 5.227, 17.753], [8.4, 7.598, 20.832], [3.151, 2.109, 24.939], [3.154, 7.36, 24.948], [6.537, 0.137, 17.43], [6.65, 5.989, 23.475], [3.184, 1.331, 21.203], [1.254, 2.273, 20.868], [0.028, 4.773, 17.774], [4.898, 4.877, 23.184], [6.647, 7.361, 24.943], [6.649, 2.11, 24.938], [3.138, 6.33, 21.249], [1.452, 6.498, 19.315], [4.896, 7.402, 22.988], [1.421, 9.15, 19.31], [4.898, 2.151, 22.984], [10.146, 2.108, 24.942], [1.399, 10.126, 23.183], [3.149, 0.74, 23.469], [1.396, 7.404, 22.993], [4.79, 6.419, 19.296], [8.366, 2.222, 20.91], [8.401, 8.654, 24.574], [1.053, 6.187, 16.761], [3.148, 9.802, 24.996], [1.396, 2.153, 22.986], [4.898, 3.402, 24.57], [10.152, 9.801, 24.999], [10.147, 7.359, 24.952], [1.39, 7.822, 20.899], [10.149, 5.992, 23.478], [10.373, 5.109, 19.652], [1.398, 3.404, 24.572], [6.652, 0.738, 23.468], [3.148, 5.992, 23.476], [6.693, 10.161, 19.472], [10.149, 0.963, 21.327], [6.639, 3.495, 18.18], [6.637, 0.961, 21.326], [6.532, 5.166, 19.372], [4.899, 7.776, 20.895], [5.096, 2.35, 20.859], [6.649, 4.55, 24.997], [6.523, 6.256, 21.251], [10.087, 8.802, 20.997], [9.772, 7.283, 16.868], [1.875, 4.091, 20.154], [10.149, 4.549, 25.0], [3.108, 10.328, 19.516], [3.148, 4.55, 24.999], [8.5, 5.517, 15.168], [4.873, 8.104, 16.951], [3.602, 8.978, 16.277], [10.432, 0.359, 15.586], [7.954, 3.804, 13.089], [3.126, 8.935, 21.158], [7.013, 6.177, 17.575], [10.212, 4.066, 13.898], [8.124, 6.775, 16.288], [0.145, 2.073, 15.187], [9.032, 10.318, 14.625], [1.338, 1.132, 19.322], [6.653, 10.374, 14.696], [1.349, 10.042, 15.08], [3.176, 5.327, 19.455], [8.381, 1.03, 19.352], [4.704, 2.137, 16.487], [0.999, 5.386, 15.084], [4.878, 9.206, 19.428], [5.906, 1.918, 13.429], [2.564, 6.558, 11.889], [5.086, 1.261, 19.25], [5.818, 4.382, 14.824], [6.226, 1.997, 17.194], [4.366, 9.668, 14.814], [7.318, 2.027, 15.817], [4.448, 4.035, 19.902], [7.37, 8.094, 15.418], [6.231, 3.653, 13.354]]}, "structure_after_r2SCAN": {"cell_angstrom": [10.5, 10.5, 30.0], "elements": "O Si O O O O Si O O O Si O O Si O O Si Si Si O O Si O O O Si Si O Si O O O Si O O Si Si O O Si O Si O Si O O O O Si Si O O Si O O Si O O Si O O O O O O O Si O O O Si O O O Hf O O O O O Hf O O Hf O O Hf O O O Hf O O O Hf O O O Hf O Hf O O O O O O O O O O O Hf O O Hf Hf Hf O O Hf O O Hf Hf Hf Hf Hf Hf Hf O O O Hf Hf Hf O O O O O O Hf O O O Mo Mo O O O La Mo O O O La O Mo O O O O O O O O Mo O O O O Mo", "tags": "01001000101100110111010010110011010010011000100000010010000101110110111111221222111211221221211221211122211212222211212222212122211111112111121211111111111111111111111111111", "positions_angstrom": [[7.891, 5.193, 6.139], [9.315, 1.776, 10.197], [6.822, 0.282, 7.869], [1.609, 0.13, 7.819], [1.88, 1.617, 10.098], [0.536, 1.276, 5.698], [8.693, 3.921, 6.803], [8.406, 7.182, 7.84], [3.489, 9.128, 11.758], [0.491, 7.145, 7.733], [8.855, 4.702, 9.899], [7.793, 1.682, 9.686], [2.058, 3.404, 5.189], [9.74, 7.282, 8.779], [9.722, 6.099, 9.904], [7.049, 8.905, 9.736], [4.563, 2.6, 8.078], [2.39, 8.079, 11.189], [2.106, 5.125, 11.292], [7.339, 5.117, 10.258], [5.439, 8.671, 7.572], [9.941, 9.341, 11.002], [3.94, 5.146, 5.05], [1.858, 6.798, 5.46], [2.424, 5.284, 9.668], [4.308, 0.776, 5.749], [6.006, 5.865, 10.784], [0.898, 8.755, 11.487], [6.03, 9.64, 8.723], [7.02, 7.79, 5.666], [6.035, 9.824, 12.019], [3.99, 1.206, 11.666], [7.302, 1.797, 8.135], [9.812, 8.74, 9.494], [4.41, 7.724, 5.305], [0.564, 7.515, 6.136], [7.056, 8.686, 11.341], [9.622, 7.086, 5.508], [4.414, 2.258, 5.0], [3.173, 2.332, 10.815], [9.766, 0.491, 11.125], [1.221, 1.483, 8.622], [6.127, 2.892, 8.175], [3.434, 6.524, 5.786], [5.372, 4.832, 11.872], [3.928, 3.719, 7.123], [5.436, 10.142, 5.392], [4.317, 1.161, 7.341], [8.194, 6.815, 6.26], [3.628, 3.622, 5.534], [8.135, 2.38, 6.851], [0.654, 4.989, 11.923], [0.884, 2.815, 6.118], [3.536, 6.479, 7.396], [10.133, 1.528, 8.834], [1.424, 10.497, 6.198], [8.848, 4.271, 8.364], [2.868, 0.084, 5.461], [5.616, 8.594, 5.956], [9.411, 3.349, 10.704], [0.703, 9.109, 5.879], [6.454, 7.211, 11.604], [2.817, 3.658, 11.668], [4.856, 10.208, 9.7], [10.112, 3.799, 6.03], [4.068, 2.767, 9.568], [3.402, 6.438, 9.018], [1.507, 2.741, 7.635], [4.923, 6.215, 9.632], [8.61, 8.804, 11.833], [4.573, 10.235, 11.306], [2.758, 7.84, 9.603], [6.81, 9.962, 21.097], [8.488, 10.099, 19.231], [10.279, 1.98, 23.469], [8.531, 11.364, 23.182], [2.543, 8.668, 16.281], [6.779, 11.042, 24.994], [8.53, 8.64, 22.99], [8.526, 3.39, 22.982], [10.219, 11.383, 19.464], [10.191, 11.55, 17.442], [3.2, 11.387, 17.47], [5.028, 9.894, 24.571], [10.406, 7.518, 21.367], [6.973, 4.729, 20.742], [1.527, 9.896, 24.575], [1.527, 6.117, 23.184], [8.594, 7.046, 19.633], [5.028, 11.364, 23.179], [8.528, 4.641, 24.568], [10.086, 4.588, 20.561], [8.529, 6.115, 23.182], [2.973, 6.286, 17.744], [8.51, 8.777, 20.825], [3.279, 3.349, 24.938], [3.283, 8.6, 24.947], [6.692, 1.284, 17.461], [6.778, 7.229, 23.473], [3.311, 2.538, 21.194], [1.389, 3.474, 20.851], [0.182, 5.913, 17.774], [5.026, 6.116, 23.183], [6.775, 8.601, 24.942], [6.777, 3.349, 24.936], [3.276, 7.538, 21.267], [1.627, 7.681, 19.32], [5.024, 8.641, 22.987], [1.524, 10.325, 19.347], [5.026, 3.39, 22.982], [10.274, 3.348, 24.941], [1.528, 11.365, 23.182], [3.278, 1.98, 23.467], [1.525, 8.643, 22.992], [4.864, 7.612, 19.24], [8.489, 3.425, 20.906], [8.53, 9.893, 24.573], [1.16, 7.189, 16.571], [3.277, 11.042, 24.995], [1.524, 3.392, 22.985], [5.027, 4.641, 24.568], [10.28, 11.04, 24.998], [10.275, 8.598, 24.95], [1.523, 9.01, 20.91], [10.278, 7.231, 23.476], [10.514, 6.297, 19.636], [1.526, 4.643, 24.57], [6.78, 1.978, 23.467], [3.277, 7.231, 23.475], [6.806, 11.345, 19.491], [10.273, 2.177, 21.341], [6.737, 4.668, 18.164], [6.763, 2.172, 21.338], [6.647, 6.335, 19.344], [5.008, 8.966, 20.881], [5.214, 3.551, 20.845], [6.777, 5.789, 24.996], [6.631, 7.46, 21.228], [10.202, 9.992, 21.05], [9.872, 8.287, 16.63], [2.002, 5.285, 20.167], [10.277, 5.788, 24.998], [3.216, 11.502, 19.484], [3.276, 5.789, 24.998], [8.513, 6.246, 15.283], [5.137, 9.646, 16.59], [3.542, 10.179, 16.155], [10.418, 1.226, 15.662], [7.93, 4.508, 13.138], [3.257, 10.145, 21.155], [7.122, 7.33, 17.568], [10.184, 4.843, 13.918], [8.222, 7.668, 16.18], [0.185, 2.91, 15.209], [8.966, 11.172, 14.816], [1.454, 2.312, 19.327], [6.533, 11.066, 14.968], [1.333, 10.83, 15.237], [3.287, 6.535, 19.424], [8.498, 2.212, 19.374], [4.765, 3.22, 16.569], [1.046, 6.318, 14.951], [4.991, 10.369, 19.392], [5.978, 2.404, 13.557], [2.628, 6.608, 11.869], [5.225, 2.436, 19.259], [5.619, 5.072, 14.686], [6.328, 3.143, 17.186], [4.04, 10.925, 14.643], [7.346, 3.157, 15.777], [4.56, 5.239, 19.924], [7.444, 8.824, 15.145], [6.23, 4.158, 13.402]]}, "run_times": ["melt and quench of 2 cells with the learned potential PET-MAD, 64 runs (173 atoms): 2,351 to 5,609 s each on 4 vCPUs (AMD EPYC, Intel Xeon).", "r²SCAN relaxation, 127 runs (173 atoms): 161 to 933 s each on 16 vCPUs (AMD EPYC, Intel Xeon).", "HSE06 single point, 4 runs (173 atoms): 524 to 1,061 s each on 16 vCPUs (AMD EPYC, Intel Xeon)."]}